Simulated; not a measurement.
{"formula": "CoTeCl", "space_group": "C2/m", "property": "effective masses", "method": {"name": "r²SCAN+rVV10 without spin–orbit coupling or phonons, as the bare bands' conductivity masses, averaged over each edge's carriers at 300 K", "program": "The DFT code and BoltzTraP2 26.3.1"}, "notes": ["The layers lie in the bc plane.", "A carrier's mass is the harmonic mean over directions.", "The distance to the next band is the least at one k-point, among the states within 0.1 eV of the edge.", "Spin–orbit coupling on its heavy atoms can change the masses markedly.", "Coordinates of k are in the reciprocal axes of the conventional cell."], "caution": "Some of these results are doubtful; see the notes after them.", "structure": {"cell": {"a": 13.084, "b": 3.502, "c": 6.285, "beta": 116.68}, "sites": [["Co", "4i", 0.2504, 0, 0.239], ["Te", "4i", 0.1365, 0, 0.4695], ["Cl", "4i", 0.3588, 0, 0.0249]], "relaxed_in": "r²SCAN+rVV10", "starting_structure": "a calculated one, made by putting other elements into a structure from the Materials Project or the Crystallography Open Database and relaxing it with the learned potential PET-OMat"}, "values": {"electron_mass_mₑ": 0.84, "electron_masses_by_direction_mₑ": {"along b": 0.56, "normal to the ab plane": 0.78, "along a": 2.0}, "electron_mass_within_layers_mₑ": 0.69, "electron_density_of_states_mass_mₑ": 2.7, "effective_density_of_conduction_states_at_300_K_per_cm3": 1.1e+20, "conduction_bottom_at": "near k = (0.35, 0.26, 0.34)", "distance_to_the_next_conduction_band_eV": 0.23, "hole_mass_mₑ": 3.4, "hole_masses_by_direction_mₑ": {"at 19° from [10−1]": 2.3, "along b": 3.1, "at 22° from [101]": 7.8}, "hole_mass_within_layers_mₑ": 2.9, "hole_density_of_states_mass_mₑ": 10, "effective_density_of_valence_states_at_300_K_per_cm3": 8.2e+20, "valence_top_at": "near k = (0.37, 0.21, 0.15)", "distance_to_the_next_valence_band_eV": 0.19}, "ground_state": {"method": "r²SCAN+rVV10", "program": "dft", "energy_above_hull_meV_per_atom": 123, "magnetic_order": "none"}, "notes_on_the_results": {"notes": ["HSE06 puts the conduction bottom near k = (0.79, 0, −0.46), so the electrons' masses may differ from these.", "HSE06 puts the valence top near k = (0, 0.22, 0), so the holes' masses may differ from these.", "The gap of these bands, 0.95 eV, is well under HSE06's with spin–orbit coupling, 1.58, but HSE06 can overstate the gaps of such compounds, so either may be the nearer.", "The remaining notes are on the crystal's structure and ground state.", "At its size, the gap in r²SCAN+rVV10 is typically 20 to 40% too narrow, by our tests, and can be under half the real one."], "on_the_method": {"known_error": "We have no test on bands as narrow as its holes', whose masses depend strongly on the functional, and whose real carriers often hop as small polarons."}}, "run_times": {"this_property": ["r²SCAN+rVV10 single point with band energies, 2 runs (6 atoms, 200 k-points): 15 s (bands at 2 k-points) and 22 s (bands at 121 k-points) on 4 vCPUs (Intel Xeon).", "r²SCAN+rVV10 single point with band energies, 4 runs (6 atoms, 200 k-points): from 4 s (bands at 249 k-points) to 12 s (bands at 320 k-points) on 16 vCPUs, summing to 33 s.", "BoltzTraP2, band interpolation and Boltzmann transport (6 atoms, 7 bands, 621 irreducible k-points): 14 s on 4 vCPUs (AMD EPYC).", "Together these used 12 vCPU-minutes."]}}